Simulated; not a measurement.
{"formula": "NbMnFeSn", "space_group": "F-43m", "property": "magnetocrystalline anisotropy and orbital moments", "method": {"name": "r²SCAN with spin–orbit coupling, in the projected form, by second variation, summed by tetrahedra", "program": "dft", "known_error": "On 20 ferromagnetic metals in our tests, given their measured structures and orders, it had the measured easy direction for 16 and the anisotropy constant within a factor of two for 10, but another order can reverse its sign. r²SCAN has no unique form for spins that can tilt. On 60 random magnets with small cells, in the DFT code but with smearing, older PAW data and coarser k-meshes, the spin–orbit part in its multicollinear form, which we trust less, differed from the projected form's by a median of 21%, and had the other sign for 6. In the projected form, second variation came within 10% of self-consistent runs for 56 of the 58 of those that had both."}, "notes": ["The anisotropy is for 0 K, and includes the dipolar energy. We haven't tested the orbital moments against measurements.", "The remaining notes are on the crystal's structure and ground state.", "r²SCAN puts the magnetic metals Cr, Fe and Co too low in energy beside many of their compounds, so one that has been made can seem unstable, most of all where that element is among its competing phases.", "r²SCAN can give a metal moments that are too large, or that the real one lacks, and can choose the wrong order."], "caution": "The crystal's structure or ground state is in some doubt; see the notes after the results.", "values": {"anisotropy_constant_MJ_per_m3": 0.059, "anisotropy_energy_meV_per_magnetic_atom": 0.011, "easy_axis": "c", "direction_is_clear_of_the_k_point_error": true, "orbital_moments_μB": {"spins along c": {"Mn": 0.025, "Fe": 0.061}, "spins along a": {"Mn": 0.017, "Fe": 0.053}}}, "structure": {"cell": {"a": 6.283}, "sites": [["Nb", "4a", 0, 0, 0], ["Mn", "4c", 0.25, 0.25, 0.25], ["Fe", "4d", 0.75, 0.75, 0.75], ["Sn", "4b", 0.5, 0.5, 0.5]], "relaxed_in": "r²SCAN", "starting_structure": "a calculated one from the Alexandria database"}, "ground_state": {"method": "r²SCAN", "program": "dft", "energy_above_hull_meV_per_atom": 110, "magnetic_order": "antiferromagnetic"}, "notes_on_the_results": {"notes": ["In the calculated order, spins are opposed in 1/3 of the Fe–Mn pairs at 3.14 Å and in 2/3 of the Fe–Fe pairs at 4.44 Å. The real crystal's pattern can be another.", "Spin–orbit coupling is added to the collinear state by second variation. In r²SCAN the spin moments within atomic spheres are Mn ±2.95, Fe ±2.43 μB. The magnetic atoms are taken to be those of Mn and Fe.", "The easy axis is c. Spins at right angles to it, along a, cost 0.0114 meV per magnetic atom more, so K = 0.059 MJ/m³, to within about 0.022 from the k-points and how they are summed. The order has less symmetry than the crystal, and this is for the domain whose spins are reversed by the shortest step along [011] and kept by that along [110].", "In meV per magnetic atom, the energy along a less that along c is made of +0.092 from spin–orbit coupling in second variation with smearing, −0.006 from removing the smearing and −0.074 from the dipolar fields between the atoms (without a sample's shape). Half the change in each element's spin–orbit energy is Nb +0.043, Mn +0.005, Fe +0.005, Sn +0.044. That splits what two elements cause together equally between them, and would add up to the first part if second order were exact.", "Orbital moments are means over a site's atoms, projected on orthogonalised (Löwdin) atomic orbitals, in second variation, and positive where parallel to the atom's spin.", "The dipolar part is summed over the spin density of the run without spin–orbit coupling. It leaves out each atom's field on itself, taking an atom to be all the points that lie nearest to it. With touching spheres as the atoms, it would be −0.071 meV per magnetic atom, in place of −0.074.", "In its projected form, r²SCAN sees the spin density only along the direction that is being tested, so a tilt of the spins away from that direction has no exchange field.", "The finest k-mesh has 3,456 points. The directions' energies are summed on it by tetrahedra, which have no smearing but converge more slowly with the k-mesh. The density, the spin and orbital moments and the elements' shares have a Gaussian smearing of 0.1 eV. The PAW data and the cutoff, of 561 eV, are the defaults of the DFT code.", "The remaining notes are on the crystal's structure and ground state.", "In its magnetic order, a distortion strains the crystal by up to 0.8%, which is averaged out in the structure that is given."]}, "run_times": {"this_property": ["r²SCAN single point (8 atoms, 432 k-points, spin-polarised): 47 s on 4 vCPUs (Intel Xeon).", "NumPy and SciPy, dipolar sum over the spin density: 5 s on 4 vCPUs (Intel Xeon).", "r²SCAN single point with force-theorem magnetic anisotropy, continued from the converged state (8 atoms, 432 k-points, 3,456-point k-mesh for the non-self-consistent bands, spin-polarised): 9.1 min on 4 vCPUs (Intel Xeon).", "Together these used 40 vCPU-minutes."]}}